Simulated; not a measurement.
{"formula": "C32H28N2O6S2", "space_group": "P-1", "property": "effective masses", "method": {"name": "r²SCAN+rVV10 without spin–orbit coupling or phonons, as the bare bands' conductivity masses, averaged over each edge's carriers at 300 K", "program": "The DFT code and BoltzTraP2 26.3.1"}, "notes": ["A carrier's mass is the harmonic mean over directions.", "The distance to the next band is the least at one k-point, among the states within 0.1 eV of the edge.", "Values are capped at 50 mₑ. A heavier mass is only rough, and the interpolation's noise can make it far too light.", "Coordinates of k are in the reciprocal axes of the conventional cell.", "The remaining notes are on the crystal's structure and ground state.", "In a crystal of molecules, the gap in r²SCAN+rVV10 was typically 35 to 45% narrower than by G₀W₀ in our tests."], "values": {"electron_mass_mₑ": 5.9, "electron_masses_by_direction_mₑ": {"at 2° from [101]": 2.3, "at 7° from [1−1−1]": 17, "at 5° from [110]": "over 50"}, "electron_density_of_states_mass_mₑ": 7.8, "effective_density_of_conduction_states_at_300_K_per_cm3": 5.5e+20, "conduction_bottom_at": "zone-boundary point k = (0.5, 0, −0.5)", "distance_to_the_next_conduction_band_eV": 0.09, "hole_mass_mₑ": 5.1, "hole_masses_by_direction_mₑ": {"at 8° from [101]": 2.0, "at 8° from the normal to the ac plane": 11, "at 17° from [10−1]": "over 50"}, "hole_density_of_states_mass_mₑ": 6.3, "effective_density_of_valence_states_at_300_K_per_cm3": 4e+20, "valence_top_at": "zone-boundary point k = (0.5, −0.5, 0.5)", "distance_to_the_next_valence_band_eV": 0.08}, "structure": {"cell": {"a": 7.994, "b": 8.868, "c": 10.65, "alpha": 109.6, "beta": 100.31, "gamma": 103.8}, "sites": [["C", "2i", 0.0284, 0.4179, 0.2454], ["C", "2i", 0.0366, 0.4926, 0.9366], ["C", "2i", 0.0938, 0.5385, 0.1968], ["C", "2i", 0.1191, 0.3501, 0.9048], ["C", "2i", 0.1255, 0.4473, 0.3797], ["C", "2i", 0.1779, 0.6637, 0.9607], ["C", "2i", 0.1861, 0.1105, 0.6482], ["C", "2i", 0.2162, 0.8608, 0.8408], ["C", "2i", 0.2668, 0.5977, 0.4352], ["C", "2i", 0.3137, 0.2381, 0.7862], ["C", "2i", 0.3207, 0.1895, 0.1806], ["C", "2i", 0.3206, 0.1085, 0.272], ["C", "2i", 0.4073, 0.67, 0.5666], ["C", "2i", 0.4083, 0.5905, 0.6605], ["C", "2i", 0.4574, 0.3393, 0.2145], ["C", "2i", 0.4547, 0.1778, 0.3966], ["H", "2i", 0.0562, 0.052, 0.6594], ["H", "2i", 0.0969, 0.3629, 0.4322], ["H", "2i", 0.1273, 0.938, 0.8481], ["H", "2i", 0.1652, 0.1699, 0.5745], ["H", "2i", 0.2146, 0.1373, 0.0841], ["H", "2i", 0.2165, -0.0101, 0.2446], ["H", "2i", 0.2428, 0.0108, 0.6041], ["H", "2i", 0.2523, 0.8368, 0.7436], ["H", "2i", 0.3025, 0.4742, 0.6363], ["H", "2i", 0.338, 0.9274, 0.9273], ["H", "2i", 0.3364, 0.1839, 0.863], ["H", "2i", 0.4431, 0.2982, 0.7763], ["H", "2i", 0.4601, 0.402, 0.1429], ["H", "2i", 0.452, 0.1128, 0.4667], ["O", "2i", 0.0664, 0.2241, 0.9265], ["O", "2i", 0.2457, 0.3776, 0.842], ["O", "2i", 0.3088, 0.7442, 0.0606], ["N", "2i", 0.1295, 0.7032, 0.8489], ["S", "2i", 0.2734, 0.6986, 0.3206]], "relaxed_in": "r²SCAN+rVV10", "starting_structure": "a measured one from the Crystallography Open Database"}, "ground_state": {"method": "r²SCAN+rVV10", "program": "dft", "energy_above_hull_meV_per_atom": 206, "magnetic_order": "none"}, "notes_on_the_results": {"notes": ["Electrons, whose edge lies at the zone-boundary point k = (0.5, 0, −0.5): 2.33 mₑ at 2° from [101], 16.9 at 7° from [1−1−1] and 59 at 5° from [110], with a harmonic mean of 5.94. Their density-of-states mass, with all bands and valleys, is 7.79 mₑ. At the edge's own wavevector, the next band lies 0.37 eV higher. Among the states within 0.1 eV of the edge, that vertical distance falls to about 0.09 eV.", "Holes, whose edge lies at the zone-boundary point k = (0.5, −0.5, 0.5): 2.05 mₑ at 8° from [101], 11.0 at 8° from the normal to the ac plane and 78 at 17° from [10−1], with a harmonic mean of 5.08. Their density-of-states mass, with all bands and valleys, is 6.33 mₑ. At the edge's own wavevector, the next band lies 0.25 eV lower. Among the states within 0.1 eV of the edge, that vertical distance falls to about 0.08 eV.", "The remaining notes are on the crystal's structure and ground state.", "Its volume ends 7% smaller than in the measured structure from which it began. The calculation leaves out thermal and zero-point expansion."], "on_the_method": {"known_error": "We have no test on crystals of molecules or on bands as narrow as its electrons' and holes', whose masses depend strongly on the functional, and whose real carriers often hop as small polarons."}}, "run_times": {"this_property": ["r²SCAN+rVV10 single point with band energies, 6 runs (70 atoms, 18 k-points): from 17 s (bands at 1 k-point) to 1.7 min (bands at 320 k-points) on 16 vCPUs, summing to 6.0 min.", "BoltzTraP2, band interpolation and Boltzmann transport (70 atoms, 4 bands, 433 irreducible k-points): 4 s on 4 vCPUs (AMD EPYC).", "Together these used 95 vCPU-minutes."]}}